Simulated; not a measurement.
{"formula": "NaOH·4H2O", "space_group": "P2_12_12_1", "property": "spin–orbit splittings at the band edges", "method": {"name": "r²SCAN with spin–orbit coupling", "program": "dft", "known_error": "In our tests on 11 semiconductors with no atom heavier than tellurium, r²SCAN's split-off energies were typically 5% under the measured ones (in Carrier and Wei, arXiv:cond-mat/0403409), while its gaps are usually too narrow, and its spin splittings have had only one test against measurement (Sakano et al., arXiv:1205.3005)."}, "notes": ["The bands, and so the gap, were made self-consistent with spin–orbit coupling, with no atom moved.", "Coordinates of k are in the reciprocal axes of the conventional cell.", "The remaining notes are on the crystal's structure and ground state.", "The gap in r²SCAN+rVV10 is typically 20 to 30% too narrow, by our tests."], "structure": {"cell": {"a": 6.152, "b": 6.072, "c": 12.887}, "sites": [["Na", "4a", 0.013, 0.2573, 0.2503], ["O", "4a", 0.068, 0.532, 0.5486], ["O", "4a", 0.0761, 0.5822, 0.949], ["O", "4a", 0.146, 1.0037, 0.1278], ["O", "4a", 0.154, 0.9924, 0.371], ["O", "4a", 0.2144, 0.4704, 0.742], ["H", "4a", 0.0646, 0.7418, 0.9489], ["H", "4a", 0.0656, 0.0183, 0.0606], ["H", "4a", 0.0888, 0.6895, 0.5508], ["H", "4a", 0.0731, 0.0209, 0.435], ["H", "4a", 0.1197, 0.5073, 0.7994], ["H", "4a", 0.1389, 0.492, 0.6748], ["H", "4a", 0.1952, 0.0312, 0.8942], ["H", "4a", 0.2053, 0.0284, 0.6085], ["H", "4a", 0.2181, 0.5432, 0.9851]], "relaxed_in": "r²SCAN+rVV10", "starting_structure": "a calculated one from the Materials Project"}, "values": {"r²SCAN_gap_without_the_coupling_eV": 5.31, "r²SCAN_gap_with_the_coupling_eV": 5.31, "valence_top_at": "near k = (0, 0.33, 0)", "conduction_bottom_at": "Γ", "valence_spin_splitting_meV": 1, "conduction_spin_splitting_meV": 0, "conduction_spin_splitting_coefficient_α_eV_Å": "under 0.05"}, "ground_state": {"method": "r²SCAN+rVV10", "program": "dft", "energy_above_hull_meV_per_atom": 3, "magnetic_order": "none"}, "notes_on_the_results": {"notes": ["Without the coupling, neither edge is a threefold level that lies clear of the other bands, so no split-off energy is given.", "Spins at the valence edge: the band's two branches lie within 1 meV of each other. The edge lies 0.172 Å⁻¹ from the zone-boundary point k = (0, 0.5, 0), where time reversal makes them meet, and 2.1 meV higher than the band there. That is more than the splitting, so the edge has been moved by something else, and no linear coefficient describes it.", "Spins at the conduction edge: the band's two branches lie within 1 meV of each other. Near Γ they have no splitting that is linear in k, or one with a coefficient under 0.05 eV Å."]}, "run_times": {"this_property": ["r²SCAN single point (60 atoms, 18 k-points): 15 s on 4 vCPUs (AMD EPYC).", "r²SCAN single point (60 atoms, 72 k-points): 16 s on 16 vCPUs (AMD EPYC).", "r²SCAN single point with band energies, 2 runs (60 atoms, 18 k-points): 11 s (bands at 11 k-points) and 19 s (bands at 48 k-points) on 16 vCPUs (AMD EPYC).", "r²SCAN+SOC single point with band energies (60 atoms, 18 k-points, with a search for the band edges over many further k-points): 1.8 min on 16 vCPUs (AMD EPYC).", "Together these used 43 vCPU-minutes."]}}